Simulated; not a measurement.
{"formula": "V3Ir2Pt3", "space_group": "Immm", "property": "plasma frequency and Fermi velocity", "method": {"name": "r²SCAN", "program": "The DFT code and BoltzTraP2 26.3.1", "known_error": "In our tests on 28 metals, its plasma frequencies missed the measured ones by 13% in the median and were mostly too high, most of all in the magnets Fe and FeSn, at 1.7 and 2.6 times the measured."}, "notes": ["BoltzTraP2 interpolated the bands from 1880 irreducible k-points. The sums over the Fermi surface are at 300 K, without spin–orbit coupling. The plasma frequency is Drude's, unscreened. All electrons are taken to have one mean free path λ, which isn't calculated. Correlations that make electrons heavier are left out.", "These are the figures of the magnetic order that is given, and can change much with that order.", "The remaining notes are on the crystal's structure and ground state.", "r²SCAN can give a metal moments that are too large, or that the real one lacks, and can choose the wrong order.", "r²SCAN's large moments on V made several metals' volumes over 5% too large in our tests."], "structure": {"cell": {"a": 3.832, "b": 3.879, "c": 15.385}, "sites": [["V", "2a", 0, 0, 0], ["V", "4j", 0.5, 0, 0.3635], ["Ir", "4i", 0, 0, 0.2524], ["Pt", "2c", 0.5, 0.5, 0], ["Pt", "4j", 0.5, 0, 0.1211]], "relaxed_in": "r²SCAN", "starting_structure": "a calculated one from the Alexandria database"}, "values": {"plasma_frequency_eV": 3.26, "rms_fermi_velocity_1e5_m_per_s": 3.08, "resistivity_times_mean_free_path_1e-16_ohm_m2": 16.6, "lowest_plasma_frequency_eV": 2.37, "highest_plasma_frequency_eV": 3.7, "resistivity_times_mean_free_path_along_best_axis_1e-16_ohm_m2": 13.4, "resistivity_times_mean_free_path_along_worst_axis_1e-16_ohm_m2": 26.8, "spin_polarisation_of_current_percent": -7}, "ground_state": {"method": "r²SCAN", "program": "dft", "energy_above_hull_meV_per_atom": 60, "magnetic_order": "ferrimagnetic"}, "notes_on_the_results": {"notes": ["The plasma frequency is 3.70 eV along b, 3.55 along a and 2.37 along c, with a root mean square of 3.26.", "The resistivity times λ is 13.4 × 10⁻¹⁶ Ω m² along b, 14.6 along a and 26.8 along c, with a harmonic mean of 16.6.", "The mean plasma frequency is 2.22 eV for the majority spin and 2.39 eV for the minority spin, which add in squares. In these sums the two spins have 0.37 and 0.24 states per eV and atom, with root-mean-square velocities of 2.70 and 3.59 × 10⁵ m/s. With one relaxation time, the current's spin polarisation is 7%, in favour of the minority spin."]}, "run_times": {"this_property": ["r²SCAN single point with band energies, 12 runs (16 atoms, 400 k-points, spin-polarised): from 89 s (bands at 256 k-points) to 2.3 min (bands at 376 k-points) on 16 vCPUs (AMD EPYC), summing to 21 min.", "BoltzTraP2, band interpolation and Boltzmann transport, 4 runs (16 atoms, 25 bands): from 8 s (110 irreducible k-points) to 34 s (1,880 irreducible k-points) on 4 vCPUs (AMD EPYC), summing to 64 s.", "Together these used 5.8 vCPU-hours."]}}